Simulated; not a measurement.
{"formula": "VCoSn", "space_group": "F-43m", "property": "band gap", "method": {"name": "HSE06, without phonons or spin–orbit coupling, but for the values that name the coupling", "program": "dft", "known_error": "In our tests on eight compounds of Cr, Fe, Co or Ni without moments, HSE06's gap was always wider than the measured one, by 0.5 to 2.3 eV, about as much as it lay above plain r²SCAN's."}, "notes": ["The change that spin–orbit coupling makes to the gap is from HSE06 made self-consistent with it.", "The remaining notes are on the crystal's structure and ground state.", "r²SCAN puts the magnetic metals Cr, Fe and Co too low in energy beside many of their compounds, so one that has been made can seem unstable, most of all where that element is among its competing phases."], "structure": {"cell": {"a": 5.762}, "sites": [["V", "4a", 0, 0, 0], ["Co", "4c", 0.25, 0.25, 0.25], ["Sn", "4b", 0.5, 0.5, 0.5]], "relaxed_in": "r²SCAN", "starting_structure": "a calculated one from the Alexandria database"}, "values": {"band_gap_eV": 1.32, "gap_type": "indirect", "valence_top_at": "L", "conduction_bottom_at": "X", "least_direct_gap_eV": 1.81, "least_direct_gap_at": "X", "band_gap_with_spin_orbit_eV": 1.3, "least_direct_gap_with_spin_orbit_eV": 1.69}, "ground_state": {"method": "r²SCAN", "program": "dft", "energy_above_hull_meV_per_atom": 11, "band_gap_eV": 0.86, "band_gap_with_spin_orbit_eV": 0.85, "magnetic_order": "none"}, "run_times": {"this_property": ["HSE06 single point with band energies (3 atoms, 7×7×7 k-mesh, bands at 6 k-points): 16 s on 16 vCPUs (AMD EPYC).", "HSE06 single point (3 atoms, 4×4×4 k-mesh): 4 s on 16 vCPUs (AMD EPYC).", "HSE06+SOC single point (3 atoms, 4×4×4 k-mesh): 15 s on 16 vCPUs (AMD EPYC).", "Together these used 9.3 vCPU-minutes."]}}